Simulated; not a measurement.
{"formula": "La4IrSi", "space_group": "P2_1/m", "property": "orbital make-up of the electronic states", "method": {"name": "r²SCAN, with Löwdin's projections of the states", "program": "our DFT code", "known_error": "In our tests on 61 crystals, our DFT code and VASP agreed within 0.05 eV on a centre and 1 point on a share nine times in ten, but another choice of orbitals often changes a share by 10 to 60% of itself, and typically moves a centre by 0.1 eV, or by 0.3 for an early metal's d and 0.7 for a metal's p."}, "notes": ["Our DFT code projects the states on free atoms' orbitals, made orthogonal by Löwdin's method, and our own script averages over energy, so counts and shares are approximate.", "A shell's centre is the mean energy of the middle 80% of its filled states, over all its element's atoms, and its marks are the means around their 10% and 90% points. Its count includes its share of the bonds, so a formally empty shell has one too.", "Energies are from the Fermi level, and states are counted down to −12 eV, or −17 for La 5d and Si 3p. A shell may have gaps between its marks, so its centre is a mean and needn't be a level. Weight in a distant band can pull a mark far out, and the centre too.", "Densities of states are of both spins, and are converged to about 5%, except beside narrow peaks and in dips. Those at the Fermi level are averaged over about 0.1 eV, so beside a steep edge they take in its tail.", "The rest of the states lies in shells that aren't named, such as most elements' outer s, or in no orbital, as between the atoms. Most metals' empty p shells aren't projected on, so their neighbours' counts and shares take in part of that weight.", "The d shell of La is wide enough to take in part of the neighbours' states, so its weight in the filled states and at the Fermi level can be too high.", "The f shell of La is empty in the free atom, so its count is mixed in from other states, and its weight in the filled states and at the Fermi level depends much on the projection.", "These states are calculated without spin–orbit coupling, which would split Ir 5d."], "caution": "The crystal's structure or ground state is in some doubt; see the notes after the results.", "structure": {"cell": {"a": 6.473, "b": 6.997, "c": 8.068, "beta": 91.33}, "sites": [["La", "2e", 0.0979, 0.25, 0.1003], ["La", "2e", 0.8639, 0.25, 0.5969], ["La", "4f", 0.4135, 0.5004, 0.7719], ["Ir", "2e", 0.7103, 0.25, 0.931], ["Si", "2e", 0.3112, 0.25, 0.4547]], "relaxed_in": "r²SCAN", "starting_structure": "a calculated one from the Alexandria database"}, "values": {"filled_shells": {"La 5d": {"electrons_per_atom": 2.2, "centre_eV": -1.78, "lower_mark_eV": -4.2, "upper_mark_eV": -0.2}, "La 4f": {"electrons_per_atom": 0.2, "centre_eV": -1.69, "lower_mark_eV": -3.2, "upper_mark_eV": -0.2}, "Ir 5d": {"electrons_per_atom": 7.9, "centre_eV": -2.81, "lower_mark_eV": -3.2, "upper_mark_eV": -2.1}, "Si 3p": {"electrons_per_atom": 3.0, "centre_eV": -1.72, "lower_mark_eV": -2.7, "upper_mark_eV": -0.9}}, "states_at_the_fermi_level_per_eV_per_atom": 0.94, "mean_states_per_eV_per_atom_in_ranges_from_the_fermi_level": {"−1.5 to 0 eV": 0.75, "−0.3 to 0 eV": 0.9, "0 to 0.3 eV": 0.94, "0 to 1.5 eV": 1.25}, "shares_at_the_fermi_level_percent": {"La 5d": 70, "La 4f": 7, "Si 3p": 5, "Ir 5d": 4, "the rest": 14}, "states_at_the_fermi_level_per_eV_per_atom_of_its_element": {"La 5d": 0.98, "La 4f": 0.1, "Ir 5d": 0.23, "Si 3p": 0.3}}, "ground_state": {"method": "r²SCAN", "program": "our DFT code", "energy_above_hull_meV_per_atom": 80, "magnetic_order": "ferromagnetic", "kind_of_order_is_decided_in_this_method": false}, "notes_on_the_results": {"notes": ["Within 1.5 eV of the Fermi level the density of states, per eV and atom and averaged over about 0.1 eV, is highest (1.75) at the upper end of that range. Within 1.5 eV of the Fermi level it is lowest (0.40) at −1.10 eV.", "The remaining notes are on the crystal's structure and ground state.", "The magnetic order is undecided, since a rougher run with opposed spins, which are slight within the atomic spheres, ended near or below parallel spins and wasn't followed up. DFT often gives a metal weak moments that the real one lacks, so this one's may not be real."]}, "run_times": {"this_property": ["Our DFT code, r²SCAN single point with density of states, 3 runs (12 atoms, 800-point k-mesh for the density of states, spin-polarised): from 2.2 min (150 k-points) to 9.9 min (504 k-points) on 16 vCPUs (AMD EPYC), summing to 18 min."]}}